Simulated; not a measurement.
{"formula": "Rb3Ce2BiTe6", "space_group": "C2/m", "property": "effective masses", "method": {"name": "r²SCAN+rVV10 without spin–orbit coupling or phonons, as the bare bands' conductivity masses, averaged over each edge's carriers at 300 K", "program": "The DFT code and BoltzTraP2 26.3.1"}, "notes": ["A carrier's mass is the harmonic mean over directions.", "The distance to the next band is the least at one k-point, among the states within 0.1 eV of the edge.", "A density-of-states mass is that of one band with both spins which would hold as many carriers.", "Spin–orbit coupling on its heavy atoms can change the masses markedly.", "The moments are held in their order, which a real crystal may have lost at 300 K. Another order, even of nearly the same energy, can halve or double a heavy mass.", "Values are capped at 50 mₑ. A heavier mass is only rough, and the interpolation's noise can make it far too light.", "Coordinates of k are in the reciprocal axes of the conventional cell.", "The remaining notes are on the crystal's structure and ground state.", "r²SCAN leaves the 4f electron of trivalent Ce at the Fermi level, which can make an insulator a metal. A partly filled 4f shell has several states in r²SCAN, and a calculation can end in one that is up to 0.1 eV per atom above the lowest.", "With spin–orbit coupling a gap in r²SCAN+rVV10 is usually too narrow, so it needn't be nearer the real one than the gap without.", "r²SCAN+rVV10 can choose the wrong magnetic order, or give one to a crystal that really has none."], "caution": "Some of these results are doubtful; see the notes after them.", "values": {"electron_mass_mₑ": 44, "electron_masses_by_direction_mₑ": {"along b": 30, "along a": 31, "normal to the ab plane": "over 50"}, "electron_density_of_states_mass_mₑ": 15, "effective_density_of_conduction_states_at_300_K_per_cm3": 1.5e+21, "conduction_bottom_at": "zone-boundary point k = (0, 1, 0.5)", "distance_to_the_next_conduction_band_of_its_spin_eV": 0.0, "distance_to_the_conduction_bottom_of_the_other_spin_eV": 0.55, "hole_mass_mₑ": "over 50", "hole_masses_by_direction_mₑ": {"along b": "over 50", "along a": "over 50", "normal to the ab plane": "over 50"}, "hole_density_of_states_mass_mₑ": 17, "effective_density_of_valence_states_at_300_K_per_cm3": 1.8e+21, "valence_top_at": "zone-boundary point k = (0, 0, 0.5)", "distance_to_the_next_valence_band_of_its_spin_eV": 0.0, "distance_to_the_valence_top_of_the_other_spin_eV": 0.96}, "structure": {"cell": {"a": 8.041, "b": 13.928, "c": 8.84, "beta": 107.66}, "sites": [["Rb", "2a", 0, 0, 0], ["Rb", "4g", 0, 0.3326, 0], ["Ce", "4h", 0, 0.1666, 0.5], ["Bi", "2d", 0, 0.5, 0.5], ["Te", "4i", 0.2399, 0, 0.7073], ["Te", "8j", 0.2336, 0.3353, 0.707]], "relaxed_in": "r²SCAN+rVV10", "starting_structure": "a calculated one from the Alexandria database"}, "ground_state": {"method": "r²SCAN+rVV10", "program": "dft", "energy_above_hull_meV_per_atom": 6, "magnetic_order": "ferromagnetic", "kind_of_order_is_decided_in_this_method": false}, "notes_on_the_results": {"notes": ["Electrons, whose edge lies at the zone-boundary point k = (0, 1, 0.5): 30.4 mₑ along b, 30.9 along a and 440 normal to the ab plane, with a harmonic mean of 44.4. Their density-of-states mass, that of one band with both spins which would hold as many carriers as all their valleys do, is 15.1 mₑ. At the edge's own wavevector, the next band of its spin lies 0.06 eV higher. Among the states within 0.1 eV of the edge, that vertical distance falls to zero. The other spin's edge lies about 0.55 eV higher.", "Holes, whose edge lies at the zone-boundary point k = (0, 0, 0.5): 130 mₑ along b, 140 along a and 11000 normal to the ab plane, with a harmonic mean of 200. Their density-of-states mass, that of one band with both spins which would hold as many carriers as all their valleys do, is 17.3 mₑ. At the edge's own wavevector, the next band of its spin lies 0.05 eV lower. Among the states within 0.1 eV of the edge, that vertical distance falls to zero. The other spin's edge lies about 0.96 eV lower.", "HSE06 puts the conduction bottom at zone-boundary point k = (0, 1, 0), so the electrons' masses may differ from these.", "HSE06 puts the valence top at Γ, so the holes' masses may differ from these.", "The gap of these bands, 0.97 eV, is well under HSE06's, 2.71, so their edges may be other states than the real ones, or have other shapes.", "The conduction band may be cerium's 4f, which r²SCAN misplaces.", "The remaining notes are on the crystal's structure and ground state.", "The magnetic order is undecided, since the lowest states are too close to rank with confidence.", "The magnetic order is in doubt, since the runs that ranked the orders may have filled the orbitals differently.", "Beside the open 4f shell of trivalent Ce, the gap in r²SCAN+rVV10 usually opens at the 4f levels, and one of this size was typically a third of HSE06's in our tests."], "on_the_method": {"known_error": "We have no test on magnets or on bands as narrow as its electrons' and holes', whose masses depend strongly on the functional, and whose real carriers often hop as small polarons."}}, "run_times": {"this_property": ["r²SCAN+rVV10 single point with band energies, 5 runs (12 atoms, 100 k-points, spin-polarised): from 1.9 min (bands at 38 k-points) to 4.0 min (bands at 320 k-points) on 16 vCPUs (Intel Xeon), summing to 15 min.", "BoltzTraP2, band interpolation and Boltzmann transport (12 atoms, 9 bands, 235 irreducible k-points): 4 s on 4 vCPUs (Intel Xeon).", "Together these used 3.9 vCPU-hours."]}}